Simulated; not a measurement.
{"property": "capture of carriers at a defect's level", "host": "zircon, ZrSiO₄", "formula": "ZrSiO4", "space_group": "I4_1/amd", "defect": "a vacancy of Si", "symbol": "v_Si", "level": "(0/-1)", "series": ["Capture at the levels of v_Si in zircon, ZrSiO₄", "Capture at the (0/-1) level of v_Si in zircon, ZrSiO₄, alone and with a neighbouring defect", "Capture at the (0/-1) level of defects on a site of Si in zircon, ZrSiO₄", "Capture at the (0/-1) level of a vacancy on a cation's site, in several hosts"], "method": "Every value is calculated by DFT, and not measured, in our plane-wave PAW DFT code. Each is under its method's name: the screened hybrid HSE06; DD-r²SCAN, which is r²SCAN with a share of 1/ε∞ = 0.257 of unscreened exact exchange; the middle-range hybrid HISS; or plain r²SCAN, whose gap is too narrow. The cell has 180 sites, on r²SCAN's lattice, with one mean-value k-point and smooth cutoffs centred on 510 eV (HSE06 and HISS) and 540 eV (DD-r²SCAN and r²SCAN). Each charge's start came from a search of many sites, shapes and spins in r²SCAN and HSE06, on an earlier build. HSE06 relaxed those starts. To find two states that a downhill path joins, one charge's structure is then given the other charge and relaxed. Each method relaxed both states at those spins, and followed each along the line through the minima, with closed shells kept unpolarised. Lower electronic states were searched for at both minima's structures, and not at the other points. The points take a looser SCF tolerance than the default, which moved a test's energy by under 0.2 meV. Where the carrier leaves its orbital on the defect, the difference of the two curves is extended as a straight line. Levels have Kumagai and Oba's correction (Phys. Rev. B 89, 195205), and count from that method's own band edges. The ions beyond the cell are added, as a second vibration that a point charge displaces, to the relaxation energies, Huang–Rhys factors, light, barriers and cross-sections. Cross-sections follow Alkauskas, Yan and Van de Walle (Phys. Rev. B 90, 075202), on each method's anharmonic curves. All take HSE06's electron–phonon coupling with the bands within 26 meV of the edge, uncorrected for the cell's charge, and a point charge's Sommerfeld factor at HSE06's harmonic mean mass. That analysis is by our own code. There is no spin–orbit coupling, dispersion term, vibrational entropy or narrowing of the gap by vibrations.", "lab_check": {"result": "This kind missed most of the marks that were set before it was compared with measurements. Only its levels passed. The figures are HSE06's, mostly for Si, Ge and GaN, and no gate oxide or silicon nitride was checked.", "levels": "Passed in HSE06 and DD-r²SCAN, and missed in the other two. 55 of 57 were found, and missed by 0.13 eV on average (10% of the gap), and by up to 0.67. DD-r²SCAN's missed by 0.13, HISS's by 0.18 and r²SCAN's by 0.28. Differences within a host missed by 0.14 eV, which is 90% of their mean size, though those over 0.2 eV had the right sign in 93% of pairs. The only three in oxides (Ga₂O₃ and ZnO) were all about 0.4 eV too shallow (34 to 71% of their depth). HSE06's gaps of GaN and AlN are 8% too narrow, and the other hybrids' 5 to 16% too wide. Oxides' gaps may be further off.", "relaxation_energies": "Missed. 20 were too large by 0.17 eV on average (53% of the measured mean), as an offset and not a factor, and the other hybrids' were larger still. In GaN about 0.07 eV of that comes from how the measured ones are defined. Changes within a host were good to 28%, and those over 0.1 eV had the right sign in 96% of pairs. Ten phonon energies were 37% too low, largely as they leave out the ions beyond the cell.", "light": "Missed. All 16 energies were too low, by 0.45 eV on average (17%; DD-r²SCAN's missed by 12% and HISS's by 11%) and by up to 1.3 in ZnO, though changes over 0.2 eV within a host all had the right sign. Ten widths in GaN were within 11% on average, but their order was unreliable.", "cross_sections": "Missed badly. 30 of 44 got a value. The 16 that release under three times their relaxation energy were off by a median factor of 10, and by up to 10⁵. The other 14 were off by a median factor of about 6,000, and by up to 10¹⁰ or more, nearly all too low, as were all 7 at attractive centres.", "barriers": "Missed. The cross-sections' own had a value for only 11, which missed by 0.02 eV on average, or as much as their size. Of the 16 classical barriers on the curves, 8 were under 0.1 eV, and the rest were 0.12 to 2.3 eV. So a high barrier or a small cross-section here doesn't show that the real capture is slow."}, "known_error": "A random sample, of 69 levels of 25 defects, was repeated in HSE06 in a cell about twice as large, at one k-point. In gaps over 2 eV the levels moved by 0.3% of the gap on average, the relaxation energies by 1.5% of their mean and the barriers by 5% of theirs. In narrower gaps those were 1.3%, 7% and 27%, the last mostly in a few cases. Cross-sections typically moved under twofold, but at worst by over 10⁵ (in Ge). By the later, fuller set of those repeats, about one in nine distances between the minima, and one in seven Huang–Rhys factors, moved by 10% or more. Searching 26 crossings in all coordinates changed their barriers by about 20% of their mean, and lowered 5 by over 0.1 eV. In a small cell, VASP's HSE06 repeated 172 sums of the two relaxation energies to 0.3% of their mean in the wider gaps, and to 0.5% in the narrower. In one more it ended in another electronic state, and was 55% higher. A barrier that rests on an extended curve is rough. Searching 61 defects again, with three times the random moves, found a lower state at 7 of their 183 stable charges (4%).", "definitions": "Q is the mass-weighted distance along the straight line from the higher charge's minimum (x = 0) to the lower's (x = 1). A charge's relaxation energy is its energy at the other's structure above its own minimum. Its phonon energy is from the cell's curvature along Q about that minimum, and its Huang–Rhys factor counts the phonons in its relaxation. A barrier on the curves is the least classical energy at which the two states meet, with the carrier at its band's edge. Tunnelling or a crossing off the line can make a real activation energy far lower, and a repulsive centre's field adds to it. Marcus's is (released − λ)²/4λ, for the mean relaxation energy λ, where the two are within twofold. A capture is inverted if it releases more than the final charge's relaxation energy. Light's energies are vertical ones, between the level and that band's edge. They're given where they lie in the gap and both charges keep the carrier on the defect, and don't show that it glows. A width is at half height, for a Gaussian. It takes one vibration along the line for all those in the cell, and so is narrower than they would give wherever soft and stiff ones both take part. A cross-section is for direct capture by many phonons alone, into one final structure, and is the coefficient over √(3kT/m), with the density-of-states mass. It leaves out capture through excited or hydrogen-like states, other vibrations, Auger capture and light, so a real one can be far larger. The carrier is taken to be in its band, though many oxides trap holes by themselves. A host's atom between the sites, with an empty site beside it, has sometimes just swung aside by about 1 Å, with its bonds whole. A small v is a vacancy.", "notes_with_values_in_HSE06_unless_they_name_another_method": ["Some of these results are doubtful; see the notes after them."], "band_gap_eV": {"HSE06": 6.46, "DD-r²SCAN": 7.68, "HISS": 7.42, "r²SCAN": 5.24}, "level_above_valence_band_eV": {"HSE06": 2.28, "DD-r²SCAN": 2.93, "HISS": 2.82, "r²SCAN": 1.48}, "distance_between_the_minima_u½Å": {"HSE06": 2.67, "DD-r²SCAN": 2.63, "HISS": 2.7, "r²SCAN": 2.67}, "longest_move_of_an_atom_Å": {"HSE06": 0.36, "DD-r²SCAN": 0.34, "HISS": 0.36, "r²SCAN": 0.45}, "part_of_each_relaxation_energy_from_ions_beyond_the_cell_eV": 0.29, "states": [{"charge": 0, "net_spin_μB": 2, "structure_in_HSE06": "One O lies between the sites, with 1 O at 1.18 Å. A 4-fold site of Si is empty, 1.04 Å from the O. A 3-fold site of O is empty, 1.20 Å from the O. The two empty sites are 1.62 Å apart.", "relaxation_energy_eV": {"HSE06": 1.33, "DD-r²SCAN": 1.44, "HISS": 1.52, "r²SCAN": 1.03}, "phonon_energy_meV": {"HSE06": 34, "DD-r²SCAN": 36, "HISS": 35, "r²SCAN": 32}, "Huang_Rhys_factor": {"HSE06": 34.0, "DD-r²SCAN": 35.0, "HISS": 38.0, "r²SCAN": 26.0}}, {"charge": -1, "net_spin_μB": 1, "structure_in_HSE06": "One O lies between the sites, with 1 O at 1.30 Å. A 4-fold site of Si is empty, 1.13 Å from the O. A 3-fold site of O is empty, 1.39 Å from the O. The two empty sites are 1.62 Å apart.", "relaxation_energy_eV": {"HSE06": 1.59, "DD-r²SCAN": 1.67, "HISS": 1.75, "r²SCAN": 1.37}, "phonon_energy_meV": {"HSE06": 42, "DD-r²SCAN": 44, "HISS": 44, "r²SCAN": 36}, "Huang_Rhys_factor": {"HSE06": 34.0, "DD-r²SCAN": 34.0, "HISS": 36.0, "r²SCAN": 33.0}}], "electron_capture": {"reaction": "v_Si(0) + e⁻ → v_Si(-1)", "centre": "neutral", "energy_released_eV": {"HSE06": 4.18, "DD-r²SCAN": 4.75, "HISS": 4.6, "r²SCAN": 3.76}, "barrier_rests_on_an_extended_curve_in": "HSE06, DD-r²SCAN, HISS and r²SCAN", "Marcus's_barrier_eV": {"HSE06": 1.26, "DD-r²SCAN": 1.64, "HISS": 1.34, "r²SCAN": 1.37}, "emitted_light_eV": {"HSE06": 2.58, "DD-r²SCAN": 3.08, "HISS": 2.85, "r²SCAN": 2.39}, "its_width_at_0_K_eV": {"HSE06": 0.65, "DD-r²SCAN": 0.67, "HISS": 0.68, "r²SCAN": 0.63}, "absorbed_light_that_frees_the_carrier_eV": {"HSE06": 5.51, "DD-r²SCAN": 6.19, "HISS": 6.12, "r²SCAN": 4.78}, "direct_multiphonon_cross_section_at_300_K_cm²": {"HSE06": 1.3e-24, "DD-r²SCAN": "under 1e-24", "HISS": "under 1e-24"}, "in_HSE06": {"coupling_eV_per_u½Å": 0.031, "coupling_taken_at": "v_Si(-1)", "Sommerfeld_factor_at_300_K": 1.0, "coefficient_at_300_K_cm³_per_s": 7.2e-18, "cross_section_cm²": {"150 K": "under 1e-24", "450 K": 4.9e-23}}}, "hole_capture": {"reaction": "v_Si(-1) + h⁺ → v_Si(0)", "centre": "attractive", "energy_released_eV": {"HSE06": 2.28, "DD-r²SCAN": 2.93, "HISS": 2.82, "r²SCAN": 1.48}, "barrier_rests_on_an_extended_curve_in": "DD-r²SCAN and HISS", "barrier_on_the_curves_eV": {"r²SCAN": 0.09}, "Marcus's_barrier_eV": {"HSE06": 0.11, "DD-r²SCAN": 0.3, "HISS": 0.21, "r²SCAN": 0.02}, "emitted_light_eV": {"HSE06": 0.95, "DD-r²SCAN": 1.49, "HISS": 1.29, "r²SCAN": 0.45}, "its_width_at_0_K_eV": {"HSE06": 0.56, "DD-r²SCAN": 0.6, "HISS": 0.62}, "absorbed_light_that_frees_the_carrier_eV": {"HSE06": 3.87, "DD-r²SCAN": 4.6, "HISS": 4.57, "r²SCAN": 2.84}, "doubts_on_the_cross_section": "An attractive centre often captures much faster through its hydrogen-like states.", "direct_multiphonon_cross_section_at_300_K_cm²": {"HSE06": 4.7e-16, "DD-r²SCAN": 1.4e-18, "HISS": 3e-17}, "its_range_among_the_hybrids_in_decades": 2.5, "in_HSE06": {"coupling_eV_per_u½Å": 0.012, "coupling_taken_at": "v_Si(0)", "Sommerfeld_factor_at_300_K": 20.0, "coefficient_at_300_K_cm³_per_s": 2.8e-09, "cross_section_cm²": {"150 K": 5.1e-16, "450 K": 6.5e-16}, "its_activation_energy_near_300_K_eV": 0.01}}, "agreement_between_methods": {"the_level_lies": {"in the gap's lower half": "HSE06, DD-r²SCAN, HISS and r²SCAN"}, "the_lower_barrier_on_the_curves_is": {"the hole's": "HSE06, DD-r²SCAN, HISS and r²SCAN"}, "the_electron's_capture_is": {"inverted": "HSE06, DD-r²SCAN, HISS and r²SCAN"}, "the_hole's_capture_is": {"inverted": "HSE06, DD-r²SCAN, HISS and r²SCAN"}, "range_of_λ_among_the_hybrids_as_percent_of_its_mean": 11}, "atoms_in_HSE06": {"orbital_that_takes_the_carrier": "By Löwdin's projections at x = 0.5 and one k-point, which can make like atoms differ, it has 55% on O1 (mostly p) and 30% on O2 (mostly p), and 0% on the half of the atoms that is furthest from the defect.", "bonds_and_near_distances_that_change_most_Å_from_0_to_-1": ["O2–Zr3 2.686 → 2.324", "O2–O3 2.751 → 3.076", "Zr4–O2 2.475 → 2.201", "O2–O1 1.183 → 1.297", "Zr3–O11 2.281 → 2.389", "Zr3–O10 2.285 → 2.377", "Zr4–O9 2.027 → 2.099", "O2–O4 2.512 → 2.576", "O3–O4 3.204 → 3.162"], "columns": "atom | place at x = 0, in Å from the defect's middle | move to x = 1, in Å | moments at x = 0 and 1, in μB | Bader charges likewise", "nearest_atoms": ["O1 | 0.12 -0.44 -0.25 | -0.03 -0.18 -0.09 | 1.01 0.63 | 0.06 -0.23", "O2 | -0.51 -0.94 -1.12 | 0.07 -0.10 -0.33 | 0.81 0.28 | -0.13 -0.55", "O3 | -1.91 0.24 0.93 | -0.01 -0.01 -0.01 | 0.03 0.03 | -1.22 -1.20", "O4 | -0.68 1.49 -1.75 | -0.01 0.03 0.06 | 0.01 0.00 | -1.22 -1.20", "O5 | 1.40 0.21 2.80 | -0.01 0.00 0.00 | 0.00 0.00 | -1.55 -1.55", "Zr2 | -0.88 0.22 2.61 | 0.01 -0.01 -0.04 | 0.00 0.00 | 2.76 2.76", "O6 | 2.64 -0.99 -0.80 | 0.04 0.00 -0.01 | 0.02 0.02 | -1.52 -1.52", "O7 | 0.55 -3.15 -0.01 | 0.01 -0.06 0.01 | 0.00 0.00 | -1.53 -1.52", "O8 | 2.58 1.40 -0.78 | 0.03 0.01 0.00 | 0.00 0.00 | -1.53 -1.53", "Zr3 | -0.68 0.42 -3.43 | 0.02 -0.07 0.13 | 0.02 0.01 | 2.77 2.78", "Zr4 | -0.67 -3.27 -1.92 | 0.01 0.10 0.00 | 0.03 0.01 | 2.78 2.78", "O9 | -0.66 -5.26 -1.52 | -0.01 0.03 0.00 | 0.00 0.00 | -1.50 -1.52", "O10 | 0.56 0.25 -5.34 | 0.01 -0.02 0.01 | 0.00 0.00 | -1.53 -1.54", "O11 | -1.89 0.26 -5.35 | -0.01 -0.02 0.01 | 0.00 0.00 | -1.53 -1.54"]}, "curves_in_HSE06": {"columns": "x | Q in u½Å | the cell's energy in eV above its own minimum, of v_Si(0) | of v_Si(-1). Brackets mark a point that the curve leaves out, as one charge's electrons are changing their state there or before it, and a dash one that wasn't obtained.", "points": ["-1.94 | -5.19 | 2.624 | –", "-1.35 | -3.61 | 1.362 | (4.788)", "-0.83 | -2.21 | 0.563 | 3.496", "-0.37 | -0.99 | 0.125 | 2.240", "0.00 | 0.00 | 0.000 | 1.301", "0.25 | 0.67 | 0.063 | 0.770", "0.50 | 1.34 | 0.256 | 0.358", "0.75 | 2.00 | 0.583 | 0.093", "1.00 | 2.67 | 1.035 | 0.000", "1.31 | 3.50 | 1.750 | 0.153", "1.61 | 4.30 | (2.504) | 0.611", "1.91 | 5.11 | – | 1.407", "2.23 | 5.95 | – | 2.601"]}, "host_crystal": {"primitive_cell_Å": ["3.3114 3.3114 2.9940", "-3.3114 -3.3114 2.9940", "3.3114 -3.3114 -2.9940"], "supercell_matrix": [[-3, -2, -2], [2, 0, -1], [0, -1, 2]], "nearest_image_Å": 13.8, "means_over_directions_in_r²SCAN": {"optical_permittivity": 3.89, "static_permittivity": 12.4, "mean_longitudinal_optical_phonon_meV": 97}, "masses_of_one_band_and_valley_in_HSE06": {"electron": {"density_of_states": 4.3, "harmonic_mean": 3.1}, "hole": {"density_of_states": 3.8, "harmonic_mean": 2.2}}}, "notes_on_the_results": {"notes_with_values_in_HSE06_unless_they_name_another_method": ["The search for starts, in HSE06 or r²SCAN, met a state a little under its own lowest v_Si(0), at this charge or another, in which the host had rearranged further or another defect had formed. That state wasn't taken as a start.", "In r²SCAN an atom ended over 0.25 Å from its start, so the values are for another structure than HSE06's."]}, "run_times": ["HSE06 relaxation and search for lower electronic states in our DFT code, 3 runs (179 atoms): 28 to 37 s each on one H100.", "HSE06 in our DFT code: both charges' relaxations, the points of both curves, and the searches for lower electronic states (179 atoms): 262 s on one H100.", "HSE06 relaxation of the perfect supercell, and band edges in the primitive cell, in our DFT code (180 atoms): 14 s on one H100.", "HSE06 electron–phonon couplings with the band edges in our DFT code (179 atoms): 267 s on one H100.", "DD-r²SCAN in our DFT code: both charges' relaxations, the points of both curves, and the searches for lower electronic states (179 atoms): 369 s on one H100.", "DD-r²SCAN relaxation of the perfect supercell, and band edges in the primitive cell, in our DFT code (180 atoms): 16 s on one H100.", "HISS in our DFT code: both charges' relaxations, the points of both curves, and the searches for lower electronic states (179 atoms): 334 s on one H100.", "HISS relaxation of the perfect supercell, and band edges in the primitive cell, in our DFT code (180 atoms): 27 s on one H100.", "r²SCAN in our DFT code: both charges' relaxations, the points of both curves, and the searches for lower electronic states (179 atoms): 2,756 s on 32 vCPUs (Intel Xeon).", "r²SCAN relaxation of the perfect supercell, and band edges in the primitive cell, in our DFT code (180 atoms): 18 s on 32 vCPUs (AMD EPYC)."]}